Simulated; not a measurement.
{"formula": "MnFeB2", "space_group": "P2_1/m", "property": "surface energy and work function", "of": {"face": "(1 0 0)", "termination": "FeB, with MnB at 1.07 Å beneath it as cut"}, "method": {"name": "r²SCAN on a slab", "program": "dft", "known_error": "In our r²SCAN tests on four faces of Fe and Ni, work functions were 0.25 to 1.0 eV too low, and Fe's mean surface energy matched measurement; other magnets' are untested."}, "notes": ["The slab was started in the crystal's magnetic order, and no other was tried at the face.", "The surface stress is rough: in our test on one face of a metal, it went from 0.8 to 1.9 N/m with the mesh and the thickness.", "The moments are sizes, for each element's outermost atoms, however deep those lie. Each is within a sphere whose radius is about 0.4 of its atom's shortest bond, so a change in that bond at the face changes the value by that alone.", "The slab is bare and stoichiometric. A learned potential (PET-OMat) chose its cut and starting positions, from which r²SCAN relaxed it. A reconstruction may have been missed, and no other thickness was tried.", "The remaining notes are on the crystal's structure and ground state.", "r²SCAN puts the magnetic metals Cr, Fe and Co too low in energy beside many of their compounds, so one that has been made can seem unstable, most of all where that element is among its competing phases.", "r²SCAN can give a metal moments that are too large, or that the real one lacks, and can choose the wrong order."], "values": {"surface_energy_J_per_m2": 2.87, "work_function_eV": 4.71, "tensile_surface_stress_averaged_over_directions_N_per_m": 2.1, "outer_atoms_move_out_from_slab_middle_A": {"Fe": -0.08, "B": -0.12}, "moment_within_spheres_of_topmost_atoms_μB": {"Fe": 2.26, "Mn": 2.59}, "their_moment_within_spheres_in_the_crystal_μB": {"Fe": 2.17, "Mn": 2.16}}, "structure": {"cell": {"a": 4.085, "b": 2.934, "c": 5.503, "beta": 90.26}, "sites": [["Mn", "2e", 0.1216, 0.25, 0.1769], ["Fe", "2e", 0.3787, 0.25, 0.6762], ["B", "2e", 0.618, 0.25, 0.0342], ["B", "2e", 0.8859, 0.25, 0.5354]], "relaxed_in": "r²SCAN", "starting_structure": "a calculated one from the Open Quantum Materials Database", "slab": {"atoms": 24, "thickness_A": 12.3, "surface_cell": {"a": 2.93, "b": 5.5, "gamma": 90.0}}}, "ground_state": {"method": "r²SCAN", "program": "dft", "energy_above_hull_meV_per_atom": 23, "magnetic_order": "ferromagnetic"}, "notes_on_the_results": {"notes": ["The cut breaks 24.8 Fe–B (2.19 to 2.22 Å), 24.8 Mn–Fe (2.64 Å), 12.4 B–B (1.79 Å), 12.4 Fe–Fe (2.63 Å) and 12.4 Mn–B (2.18 Å) bonds per nm², for the two new faces together.", "Another cut of this face gives 2.8 J/m².", "The remaining notes are on the crystal's structure and ground state.", "The crystal lies 23 meV per atom above another structure of this formula, one from our own calculations in space group Amm2."]}, "run_times": {"this_property": ["The learned potential PET-OMat, first guess at the structure, which DFT may not use (8 atoms): 9 s on 4 vCPUs (AMD EPYC).", "The learned potential PET-OMat, screening and relaxations of candidate slabs, 3 runs (at most 96 atoms): from 36 s (1 face) to 2.5 min (15 faces) on 16 vCPUs (AMD EPYC), summing to 3.9 min.", "r²SCAN relaxation in a fixed cell, 4 runs (spin-polarised, cell with vacuum): from 27 s (24 atoms, 91 k-points, 5 steps) to 1.7 min (48 atoms, 45 k-points, 5 steps) on 16 vCPUs, summing to 3.6 min.", "r²SCAN single point, 7 runs (spin-polarised): from 21 s (8 atoms, 3,040 k-points) to 9.0 min (48 atoms, 98 k-points, cell with vacuum) on 16 vCPUs, summing to 12 min.", "Together these used 5.3 vCPU-hours.", "These runs were for 4 cuts of its faces together."]}}